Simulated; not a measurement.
{"formula": "Hg6As2BrCl2", "space_group": "P-1", "property": "relaxed structure and formation energy", "method": {"name": "r²SCAN+rVV10", "program": "dft"}, "notes": ["The values with spin–orbit coupling rest on a further run, with no atom moved. All the others leave it out.", "The hull is built from a list of measured and predicted phases of these elements, in the same method. Most of those were relaxed by a learned potential and then loosely by DFT, which in a few left the potential's cell as it was.", "The states at the Fermi level are averaged over about 0.1 eV.", "A label such as Hg1 counts that element's sites, in the structure's order.", "Our list of phases has no other structure of this formula, so none was compared."], "caution": "Some of these results are doubtful; see the notes after them.", "structure": {"cell": {"a": 4.824, "b": 8.093, "c": 8.96, "alpha": 112.04, "beta": 89.72, "gamma": 109.67}, "sites": [["Hg", "2i", 0.2123, 0.5583, 0.3871], ["Hg", "2i", 0.222, 0.2193, 0.3721], ["Hg", "2i", 0.4757, 0.8011, 0.129], ["As", "2i", 0.2779, 0.9079, 0.396], ["Br", "1a", 0, 0, 0], ["Cl", "2i", 0.3125, 0.5413, 0.8522]], "relaxed_in": "r²SCAN+rVV10", "before_relaxation": {"source": "a calculated one from the Alexandria database", "space_group": "P-1", "cell": {"a": 5.749, "b": 8.241, "c": 8.791, "alpha": 114.54, "beta": 95.93, "gamma": 101.52}, "sites": [["Hg", "2i", 0.2173, 0.6012, 0.4352], ["Hg", "2i", 0.2238, 0.2406, 0.3742], ["Hg", "2i", 0.3224, 0.7667, 0.1222], ["As", "2i", 0.2796, 0.941, 0.428], ["Br", "1a", 0, 0, 0], ["Cl", "2i", 0.3253, 0.5554, 0.8342]]}}, "values": {"formation_energy_eV_per_atom": -0.283, "energy_above_hull_meV_per_atom": 92, "cohesive_energy_eV_per_atom": 1.62, "band_gap_eV": 0.0, "states_at_fermi_level_per_eV_per_atom": 0.07, "unenhanced_sommerfeld_coefficient_mJ_per_K2_per_mol_of_atoms": 0.16, "density_g_per_cm3": 8.26, "volume_Å3_per_atom": 27.49, "magnetic_order": "none", "formation_energy_with_spin_orbit_eV_per_atom": -0.278, "band_gap_with_spin_orbit_eV": 0.0, "states_at_fermi_level_with_spin_orbit_per_eV_per_atom": 0.07, "dimensions_of_bonding": 3, "is_polar": false, "nearest_neighbours_Å": {"As–As": 2.47, "Hg–Cl": 2.49, "Hg–As": 2.52, "Hg–Br": 2.99}, "neighbours": {"Hg1": "1 As at 2.71 Å, 5 Hg (3 at 2.71 to 3.05 and 2 at 3.44 to 3.54 Å) and 2 Cl at 3.01 and 3.22 Å", "Hg2": "2 As at 2.71 and 3.33 Å, 3 Hg (1 at 2.71, 1 at 3.03 and 1 at 3.44 Å) and 1 Br at 3.12 Å [1 more As at 3.81 Å]", "Hg3": "1 Cl at 2.49 Å, 1 As at 2.52 Å (Cl–Hg–As 139°) and 1 Br at 2.99 Å [HgClAsBr, flat, with angles of 88, 132 and 139°]", "As": "1 As at 2.47 Å and 4 Hg (1 at 2.52, 2 at 2.71 and 1 at 3.33 Å)", "Br": "4 Hg (2 at 2.99 and 2 at 3.12 Å)", "Cl": "4 Hg (1 at 2.49 and 3 at 3.01 to 3.32 Å)"}, "lowest_mixture_of_other_formulas": [{"formula": "Hg15As8Cl12", "space_group": "P2_1/c", "share_of_atoms": 0.53, "formation_energy_eV_per_atom": -0.526, "structure_is_from": "the Materials Project"}, {"formula": "Hg15As8Br12", "space_group": "P2_1/c", "share_of_atoms": 0.265, "formation_energy_eV_per_atom": -0.362, "structure_is_by_analogy": true}, {"formula": "Hg", "share_of_atoms": 0.204}], "energy_above_that_mixture_meV_per_atom": 92}, "notes_on_the_results": {"notes": ["DFT reaches this structure both by itself and after a learned potential has taken the relaxation's first steps. No distortion of lower symmetry was looked for, except any that an order of spins or orbitals brings, so the crystal may be unstable against one.", "The crystal's relaxation moved far from the starting structure.", "Through its 1 As and 2 Cl, Hg1 shares corners with 7 Hg (Hg–As/Cl–Hg 69 to 168°). Through its 2 As and 1 Br, Hg2 shares an edge with 1 Hg, and corners with 7 Hg (Hg–As/Br–Hg 69 to 180°). Through its 1 As, 1 Br and 1 Cl, Hg3 shares corners with 8 Hg (Hg–As/Br/Cl–Hg 80 to 180°).", "The crystal's strongest bonds, judged by their lengths, formed layers before its relaxation, and now form a three-dimensional network. A bond that joins them, Hg–Br, has shortened from 4.43 to 2.99 Å.", "The formation energy is relative to solid Hg, grey As, solid Br₂ and Cl₂ molecules.", "No lower state came from starting with parallel spins."], "on_the_method": {"known_error": "On compounds with a large volume per atom in our tests, it missed measured formation enthalpies by 0.06 eV per atom and volumes by 1.7% on average. Its competing phases and elements may have used any of our builds. Put on one zero, their energies agreed within 0.13 meV per atom in nine of ten, but about one magnetic run in fifty ended in another state."}}, "run_times": {"relaxation_and_ground_state": ["The learned potential PET-MAD, first guess at the structure, which DFT may not use (11 atoms): 14 s on 4 vCPUs (Intel Xeon).", "r²SCAN+rVV10 single point, 5 runs (11 atoms): from 12 s (36 k-points, spin-polarised) to 19 s (140 k-points, spin-polarised, light settings) on 16 vCPUs (Intel Xeon), summing to 80 s.", "r²SCAN+rVV10 relaxation, 5 runs (11 atoms): from 12 s (64 k-points, 2 steps) to 1.7 min (324 k-points, 8 steps) on 16 vCPUs (Intel Xeon), summing to 4.0 min.", "r²SCAN+rVV10 single point with band energies (11 atoms, 160 k-points, bands at 388 k-points): 20 s on 16 vCPUs (Intel Xeon).", "r²SCAN+rVV10 single point with density of states (11 atoms, 72 k-points, 576-point k-mesh for the density of states): 42 s on 16 vCPUs (Intel Xeon).", "r²SCAN+rVV10+SOC single point with density of states (11 atoms, 72 k-points, 576-point k-mesh for the density of states): 2.0 min on 16 vCPUs (Intel Xeon).", "Together these used 2.3 vCPU-hours."]}}